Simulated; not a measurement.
{"material": "amorphous SiO₂/largely crystalline HfO₂ with an oxide layer of 75% Li and 25% W", "family": "dipole layers between amorphous silica and largely crystalline hafnia", "design": {"dopant": "Li", "codopant": "W", "share": 25}, "added_cations_1e14_per_cm2": {"Li": 5.44, "W": 1.81}, "method": "Learned potentials made this structure. NEP89 quenched the two films, and PET-MAD relaxed them, and then, with every mass set to 25 u, melted the middle of the stack at 5000 K, held it at 3200 K for 4.5 ps, cooled it to 1400 K in 9 ps and then to 100 K, and relaxed it. r²SCAN at 500 eV (PAW, Γ point, dipole correction) then relaxed it for up to 12 steps, towards 0.12 eV/Å. Atoms tagged 0 stayed where the potentials put them, and those tagged 2 moved as one body. The undoped stacks' and crystalline oxides' values were calculated beforehand in the DFT code, with the same PAW files. A threshold shift is the vacuum step of a blank, which is the same stack with a layer of HfO₂, less this stack's.", "check_against_measurements": "This method missed its check: for six elements, differences between mean shifts were 0.32 V off, where 0.25 was allowed and predicting no change gives 0.44. That supports a large change's direction, and not its size. The other quantities are unchecked. No measured shift was compared for Li. No measured shift was compared for W.", "limits": "There is no silicon channel, gate metal or fixed charge, and the layer was put at the interface by hand. The potentials have no explicit long-range electrostatics. PET-MAD's energies favour large dipoles more than r²SCAN's do, so it probably exaggerates differences between layers. The slab's free faces can set its gap. The melt's height is fixed by an assumed volume for each oxide, which the added thickness mostly repeats.", "note": "This is one small glass. Its step scatters from glass to glass by 0.6 to 1.2 V, depending on the layer, so only the mean of many is a prediction. A state's shares are as the DFT code divides it among the atoms, and another division would give other shares.", "zero_of_the_shifts": "The blank only adds HfO₂ to HfO₂, which should shift nothing, yet its vacuum step lies 0.26 ± 0.05 V from that of the stack with no layer, for an unknown cause. So the zero of these shifts is unsure by about that much, and those from the blank were mostly more negative than the measured ones.", "threshold_shift_of_all_cells_V": {"mean": -0.741, "standard_error": 0.079, "cells": 127, "mean_from_the_stack_with_no_layer": -0.474}, "r2SCAN": {"vacuum_step_hafnia_less_silica_eV": -0.389, "slab_gap_eV": 3.025, "highest_filled_state_shares": {"O": 0.93, "Si": 0.02, "Hf": 0.01, "W": 0.0, "Li": 0.04}, "lowest_empty_state_shares": {"O": 0.4, "Si": 0.01, "Hf": 0.05, "W": 0.53, "Li": 0.01}, "threshold_shift_V": -1.0, "largest_force_left_eV_per_angstrom": 0.624, "dopants": {"Li": {"effective_coordination_number": 3.05, "oxygen_bond_angstrom": 1.966, "share_of_its_oxygens_on_Si": 0.65, "share_of_its_oxygens_on_Hf": 0.35}, "W": {"effective_coordination_number": 4.74, "oxygen_bond_angstrom": 1.859, "share_of_its_oxygens_on_Si": 0.27, "share_of_its_oxygens_on_Hf": 0.55}}, "Si_O_Si_bridges": 45, "oxygens_on_one_Si": 7, "O_O_bonds": 0}, "structure_from_the_learned_potentials": {"cell_angstrom": [10.5, 10.5, 28.0], "elements": "O O O Si O O Si Si O O O O O O Si O O Si Si O O O Si O O Si Si Si Si O O O Si Si O O O O O O O O O Si O Si O O O O O O Si Si Si O Si O Si O Si O O Si O Si Si O O O O O O O Hf O O O Hf O O O Hf O O O O Hf Hf Hf O Hf Hf Hf O Hf Hf O Hf O Hf Hf O O O Hf Hf O O O O O Hf O O O Hf O O O Hf Hf O Hf O Hf Hf O O O O O O O O O Hf O O O O O O O O W Li O W Li Li O O Li O Li O O Li O O", "tags": "00101011101100111000011000001111010101111000110011001100011111110000110021212221121112122211212111211121221221111212221222212111111222112222121211111111111111111", "positions_angstrom": [[1.993, 1.491, 8.73], [4.124, 2.274, 7.333], [2.45, 8.082, 12.222], [9.264, 4.665, 5.809], [8.594, 9.121, 10.063], [5.684, 2.677, 5.302], [4.696, 10.123, 9.386], [4.817, 2.474, 10.627], [7.811, 0.92, 9.955], [8.797, 4.752, 7.364], [7.043, 7.125, 11.013], [0.922, 5.651, 9.392], [2.145, 7.383, 7.794], [10.11, 0.345, 8.486], [7.566, 6.108, 9.776], [10.104, 8.5, 12.796], [3.707, 3.29, 9.688], [0.971, 0.713, 7.723], [4.201, 2.12, 5.728], [4.209, 0.537, 5.366], [8.827, 8.846, 5.819], [4.339, 2.269, 12.163], [8.675, 10.415, 9.066], [0.707, 1.694, 6.44], [6.186, 9.282, 5.798], [2.077, 8.446, 6.561], [9.853, 7.606, 6.129], [4.667, 9.713, 6.186], [4.229, 1.344, 13.53], [3.591, 10.431, 12.948], [5.35, 1.122, 14.616], [6.824, 4.856, 9.07], [0.854, 7.152, 8.758], [0.058, 5.463, 10.758], [7.365, 2.613, 7.433], [6.242, 3.074, 17.365], [4.688, 10.034, 7.775], [3.439, 9.65, 10.284], [0.622, 6.49, 11.872], [0.704, 8.172, 10.012], [1.221, 10.037, 11.675], [10.065, 7.369, 7.755], [2.804, 2.816, 5.155], [7.881, 3.848, 8.35], [4.989, 1.126, 9.796], [7.865, 2.348, 10.642], [1.689, 9.894, 7.166], [1.978, 3.761, 7.432], [8.714, 3.222, 9.565], [7.362, 7.296, 8.655], [3.549, 8.567, 5.885], [7.71, 10.076, 7.822], [2.787, 9.652, 11.771], [9.734, 3.36, 12.618], [2.926, 2.761, 8.3], [8.186, 3.61, 5.136], [1.425, 3.113, 6.046], [5.893, 9.23, 9.964], [9.883, 9.248, 14.323], [0.037, 8.151, 15.387], [7.181, 8.348, 9.882], [8.765, 2.223, 11.954], [6.371, 2.97, 10.826], [0.796, 8.252, 11.688], [9.304, 6.249, 5.392], [7.235, 2.443, 5.81], [7.643, 9.903, 6.211], [7.726, 0.898, 5.52], [9.031, 5.76, 10.303], [1.513, 3.488, 16.732], [0.268, 4.088, 5.476], [0.856, 7.983, 5.577], [8.278, 4.841, 22.811], [9.327, 3.075, 17.25], [1.734, 3.088, 22.435], [8.292, 9.389, 14.265], [8.276, 1.342, 22.807], [0.262, 10.09, 21.05], [9.649, 8.339, 21.337], [1.283, 10.115, 17.146], [4.101, 8.375, 19.231], [0.26, 3.091, 21.048], [5.359, 8.409, 17.641], [4.122, 1.331, 19.163], [4.138, 6.738, 17.21], [2.985, 10.096, 20.852], [9.362, 6.623, 17.413], [1.734, 10.089, 22.438], [1.735, 6.588, 22.431], [6.985, 6.589, 22.439], [1.506, 1.475, 18.751], [2.794, 3.076, 18.689], [4.4, 8.341, 21.334], [2.673, 10.103, 18.699], [3.029, 8.341, 22.804], [10.44, 1.208, 17.451], [7.949, 6.689, 18.785], [6.62, 6.843, 17.164], [6.981, 3.089, 22.436], [4.341, 4.502, 15.596], [7.839, 3.11, 18.748], [0.05, 4.936, 17.605], [0.586, 1.34, 22.864], [6.526, 10.072, 17.126], [3.029, 4.839, 22.802], [9.648, 1.339, 21.336], [0.103, 8.308, 17.455], [5.837, 8.343, 22.864], [5.51, 3.088, 21.046], [2.949, 2.168, 14.28], [9.362, 1.31, 19.158], [1.613, 4.765, 18.962], [7.925, 10.095, 18.749], [2.987, 6.591, 20.848], [4.166, 4.745, 18.915], [5.513, 6.591, 21.049], [4.396, 1.339, 21.336], [0.588, 4.842, 22.861], [8.154, 2.133, 15.131], [8.236, 10.09, 20.853], [6.984, 10.09, 22.436], [9.646, 4.84, 21.337], [8.279, 8.339, 22.809], [5.325, 1.263, 17.421], [0.588, 8.337, 22.862], [5.582, 5.085, 17.24], [2.744, 6.554, 18.661], [7.231, 4.718, 15.717], [0.316, 0.036, 14.557], [1.343, 6.522, 17.127], [6.819, 1.31, 18.958], [8.235, 6.59, 20.853], [0.263, 6.589, 21.042], [5.836, 4.839, 22.861], [6.871, 4.939, 18.87], [9.336, 4.798, 19.237], [4.4, 4.839, 21.332], [5.834, 1.339, 22.862], [2.982, 3.085, 20.849], [3.027, 1.341, 22.812], [3.679, 2.469, 16.935], [8.232, 3.093, 20.852], [9.357, 8.406, 19.2], [5.515, 10.09, 21.043], [0.039, 2.794, 13.838], [2.798, 3.641, 15.371], [0.641, 6.364, 15.169], [3.998, 10.003, 17.19], [8.614, 3.83, 15.086], [8.179, 8.264, 12.757], [1.867, 10.001, 15.373], [2.091, 4.935, 14.38], [0.142, 4.005, 11.431], [0.63, 1.09, 13.18], [8.609, 4.398, 13.291], [7.26, 0.372, 14.811], [6.785, 8.412, 19.111], [10.055, 4.877, 15.597], [2.246, 6.192, 12.838], [9.286, 10.085, 17.236], [1.619, 8.318, 18.884]]}, "structure_after_r2SCAN": {"cell_angstrom": [10.5, 10.5, 28.0], "elements": "O O O Si O O Si Si O O O O O O Si O O Si Si O O O Si O O Si Si Si Si O O O Si Si O O O O O O O O O Si O Si O O O O O O Si Si Si O Si O Si O Si O O Si O Si Si O O O O O O O Hf O O O Hf O O O Hf O O O O Hf Hf Hf O Hf Hf Hf O Hf Hf O Hf O Hf Hf O O O Hf Hf O O O O O Hf O O O Hf O O O Hf Hf O Hf O Hf Hf O O O O O O O O O Hf O O O O O O O O W Li O W Li Li O O Li O Li O O Li O O", "tags": "00101011101100111000011000001111010101111000110011001100011111110000110021212221121112122211212111211121221221111212221222212111111222112222121211111111111111111", "positions_angstrom": [[1.993, 1.491, 8.73], [4.124, 2.274, 7.333], [2.144, 8.236, 12.204], [9.264, 4.665, 5.809], [8.559, 9.037, 9.959], [5.684, 2.677, 5.302], [4.612, 10.102, 9.386], [4.804, 2.497, 10.618], [7.811, 0.86, 9.962], [8.797, 4.752, 7.364], [6.963, 7.104, 10.949], [0.914, 5.696, 9.473], [2.145, 7.383, 7.794], [10.11, 0.345, 8.486], [7.455, 6.113, 9.687], [9.681, 8.785, 12.438], [3.73, 3.325, 9.647], [0.971, 0.713, 7.723], [4.201, 2.12, 5.728], [4.209, 0.537, 5.366], [8.827, 8.846, 5.819], [4.315, 2.458, 12.151], [8.682, 10.383, 9.056], [0.707, 1.694, 6.44], [6.186, 9.282, 5.798], [2.077, 8.446, 6.561], [9.853, 7.606, 6.129], [4.667, 9.713, 6.186], [3.746, 1.507, 13.357], [3.478, 10.557, 12.624], [4.607, 1.26, 14.666], [6.762, 4.818, 9.028], [0.854, 7.152, 8.758], [-0.083, 5.563, 10.759], [7.365, 2.613, 7.433], [5.159, 3.091, 16.839], [4.688, 10.034, 7.775], [3.285, 9.555, 10.129], [0.288, 6.682, 11.857], [0.644, 8.248, 9.922], [1.03, 10.181, 11.489], [10.065, 7.369, 7.755], [2.804, 2.816, 5.155], [7.881, 3.848, 8.35], [4.843, 1.091, 9.871], [7.896, 2.288, 10.629], [1.689, 9.894, 7.166], [1.978, 3.761, 7.432], [8.71, 3.2, 9.555], [7.183, 7.304, 8.586], [3.549, 8.567, 5.885], [7.71, 10.076, 7.822], [2.582, 9.72, 11.593], [9.594, 3.423, 12.583], [2.926, 2.761, 8.3], [8.186, 3.61, 5.136], [1.425, 3.113, 6.046], [5.82, 9.249, 10.019], [9.202, 9.39, 13.94], [-0.701, 8.234, 14.95], [7.094, 8.358, 9.83], [8.92, 2.11, 11.865], [6.394, 2.894, 10.793], [0.519, 8.404, 11.575], [9.304, 6.249, 5.392], [7.235, 2.443, 5.81], [7.643, 9.903, 6.211], [7.726, 0.898, 5.52], [8.948, 5.778, 10.124], [0.38, 3.387, 16.31], [0.268, 4.088, 5.476], [0.856, 7.983, 5.577], [7.219, 4.845, 22.271], [8.143, 3.149, 16.624], [0.674, 3.092, 21.895], [7.613, 9.367, 13.784], [7.216, 1.345, 22.267], [-0.797, 10.093, 20.51], [8.589, 8.342, 20.796], [0.245, 10.123, 16.767], [3.08, 8.388, 18.691], [-0.799, 3.094, 20.508], [4.329, 8.392, 17.094], [3.06, 1.319, 18.613], [3.075, 6.746, 16.675], [1.926, 10.1, 20.312], [8.327, 6.654, 16.91], [0.675, 10.093, 21.897], [0.675, 6.591, 21.891], [5.926, 6.592, 21.899], [0.435, 1.486, 18.301], [1.736, 3.044, 18.156], [3.341, 8.345, 20.793], [1.682, 10.12, 18.209], [1.969, 8.345, 22.263], [9.468, 1.233, 16.89], [6.879, 6.686, 18.238], [5.566, 6.808, 16.592], [5.922, 3.092, 21.896], [3.209, 4.371, 15.188], [6.735, 3.092, 18.232], [-0.974, 4.955, 17.133], [-0.474, 1.344, 22.323], [5.531, 10.016, 16.544], [1.97, 4.842, 22.262], [8.589, 1.343, 20.796], [-0.888, 8.314, 17.018], [4.778, 8.346, 22.324], [4.451, 3.092, 20.505], [2.294, 2.184, 13.693], [8.301, 1.378, 18.566], [0.578, 4.761, 18.473], [6.9, 10.104, 18.187], [1.928, 6.594, 20.307], [3.119, 4.741, 18.379], [4.454, 6.594, 20.509], [3.336, 1.342, 20.796], [-0.472, 4.846, 22.321], [7.408, 2.088, 14.451], [7.177, 10.093, 20.312], [5.924, 10.093, 21.896], [8.587, 4.843, 20.796], [7.22, 8.343, 22.269], [4.285, 1.243, 16.74], [-0.472, 8.34, 22.322], [4.468, 5.072, 16.703], [1.714, 6.541, 18.153], [6.099, 4.663, 15.005], [-0.484, 0.232, 14.313], [0.298, 6.529, 16.675], [5.757, 1.283, 18.359], [7.176, 6.593, 20.313], [-0.796, 6.592, 20.502], [4.777, 4.843, 22.32], [5.805, 4.943, 18.322], [8.268, 4.772, 18.7], [3.34, 4.843, 20.791], [4.775, 1.342, 22.322], [1.922, 3.088, 20.308], [1.968, 1.344, 22.271], [2.494, 2.306, 16.359], [7.173, 3.096, 20.312], [8.308, 8.442, 18.674], [4.456, 10.094, 20.503], [-0.024, 2.848, 13.771], [1.627, 3.534, 14.857], [-0.224, 6.383, 14.734], [2.935, 9.952, 16.603], [7.609, 3.825, 14.713], [7.632, 7.914, 12.639], [1.101, 10.03, 15.148], [1.141, 5.073, 14.093], [0.038, 4.138, 11.476], [0.132, 1.003, 12.765], [8.238, 4.269, 12.928], [6.57, 0.171, 14.684], [5.747, 8.407, 18.552], [9.032, 4.952, 15.141], [1.899, 6.408, 12.936], [8.267, 10.126, 16.666], [0.604, 8.308, 18.424]]}, "run_times": ["melt and quench of 2 cells with the learned potential PET-MAD, 64 runs (161 atoms): 2,930 to 5,419 s each on 4 vCPUs (AMD EPYC, Intel Xeon).", "r²SCAN relaxation, 127 runs (161 atoms): 95 to 744 s each on 16 vCPUs (AMD EPYC, Intel Xeon).", "HSE06 single point, 4 runs (161 atoms): 447 to 603 s each on 16 vCPUs (AMD EPYC, Intel Xeon)."]}